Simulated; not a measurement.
{"formula": "Rh5Ge3", "space_group": "Pbam", "property": "phonon spectrum", "method": {"name": "harmonic phonons by finite displacements in r²SCAN", "program": "Our DFT code for the forces and phonopy 4.13 for the interpolation, with our own scripts for the force constants and sums", "known_error": "In our tests of r²SCAN, 11 of 136 crystals with a measured structure had an imaginary mode, and in 7 crystals whose lowest mode was at 20i to 73i cm⁻¹, VASP's lay within 9 cm⁻¹ of it."}, "notes": ["The force constants are from frozen waves at 12 distinct wavevectors, on a superlattice that is at least 10 Å across.", "The k-mesh stands for a supercell 44 Å across, and not the 48 or more that we aim at in a metal, to keep within our limits on one calculation's memory and time. The softest waves were calculated again with more k-points.", "The electrons are smeared by 0.15 eV, which weakens any anomaly that comes from the Fermi surface.", "The zone's boundary is listed only where a wave doubles the cell.", "In a metal an imaginary mode can depend on the functional: in our test on a compound without moments, one of about 70i cm⁻¹ in r²SCAN was a real 75 in PBEsol.", "The k-points can move a metal's low modes far: in our tests a denser mesh raised one by half in one metal, and made a large imaginary one real in another.", "The dispersion's lines are in the reciprocal axes of the conventional cell, and run from Γ up to the wave that doubles the primitive cell. A point with * is interpolated, which is least sure for the lowest branches, and can make a real mode imaginary. A mode with * that lies below the lowest calculated one may be the interpolation's own error.", "A negative frequency is an imaginary one.", "Wavevectors q are in the reciprocal axes of the conventional cell."], "caution": "Some of these results are doubtful; see the notes after them.", "structure": {"cell": {"a": 5.482, "b": 10.497, "c": 3.943}, "sites": [["Rh", "2a", 0, 0, 0], ["Rh", "4g", 0.1596, 0.2856, 0], ["Rh", "4h", 0.1637, 0.6085, 0.5], ["Ge", "2c", 0, 0.5, 0], ["Ge", "4h", 0.0917, 0.8444, 0.5]], "relaxed_in": "r²SCAN", "starting_structure": "a calculated one from the Materials Project"}, "values": {"has_imaginary_modes": true, "most_imaginary_frequency_cm-1": -32, "most_imaginary_at": "q = (0, 0, 1/4)", "highest_frequency_cm-1": 292, "optical_frequencies_at_gamma_cm-1": [24, 71, 74, 81, 83, 84, 87, 100, 112, 114, 116, 119, 125, 132, 133, 134, 136, 138, 148, 149, 150, 163, 169, 170, 175, 178, 179, 183, 192, 193, 204, 206, 214, 218, 219, 223, 228, 241, 253, 253, 266, 275, 281, 287, 289], "frequencies_at_zone_boundary_cm-1": {"q = (1/2, 0, 1/2)": [27, 27, 75, 75, 80, 80, 93, 93, 99, 99, 106, 106, 109, 109, 119, 119, 121, 121, 130, 130, 137, 137, 144, 144, 160, 160, 165, 165, 194, 194, 196, 196, 209, 209, 210, 210, 229, 229, 236, 236, 251, 251, 257, 257, 274, 274, 290, 290], "q = (0, 0, 1/2)": [32, 56, 63, 65, 66, 69, 83, 99, 99, 106, 112, 112, 113, 119, 120, 123, 130, 130, 130, 132, 142, 145, 146, 146, 150, 155, 160, 162, 168, 187, 191, 196, 200, 200, 207, 215, 224, 232, 233, 236, 245, 249, 250, 261, 274, 283, 290, 292], "q = (0, 1/2, 0)": [36, 36, 43, 43, 56, 56, 66, 66, 99, 99, 105, 105, 116, 116, 119, 119, 125, 125, 136, 136, 142, 142, 152, 152, 169, 169, 173, 173, 175, 175, 192, 192, 197, 197, 212, 212, 219, 219, 225, 225, 244, 244, 261, 261, 278, 278, 287, 287], "q = (1/2, 0, 0)": [40, 40, 71, 71, 80, 80, 82, 82, 91, 91, 94, 94, 103, 103, 112, 112, 125, 125, 133, 133, 145, 145, 156, 156, 164, 164, 176, 176, 187, 187, 189, 189, 191, 191, 209, 209, 218, 218, 221, 221, 266, 266, 268, 268, 275, 275, 287, 287], "q = (1/2, 1/2, 1/2)": [40, 40, 68, 68, 84, 84, 90, 90, 98, 98, 104, 104, 111, 111, 116, 116, 125, 125, 134, 134, 135, 135, 151, 151, 154, 154, 164, 164, 197, 197, 198, 198, 207, 207, 212, 212, 229, 229, 236, 236, 251, 251, 257, 257, 274, 274, 290, 290], "q = (1/2, 1/2, 0)": [50, 50, 62, 62, 83, 83, 84, 84, 88, 88, 94, 94, 103, 103, 118, 118, 119, 119, 134, 134, 143, 143, 159, 159, 168, 168, 170, 170, 187, 187, 187, 187, 201, 201, 204, 204, 218, 218, 221, 221, 264, 264, 269, 269, 275, 275, 286, 286], "q = (0, 1/2, 1/2)": [52, 52, 52, 52, 72, 72, 85, 85, 103, 103, 110, 110, 122, 122, 123, 123, 127, 127, 132, 132, 140, 140, 143, 143, 158, 158, 163, 163, 178, 178, 195, 195, 203, 203, 207, 207, 228, 228, 235, 235, 249, 249, 253, 253, 280, 280, 291, 291]}, "dispersion_cm-1": {"(ζ, 0, 0)": {"ζ = 0": [0, 0, 0, 24, 71, 74, 81, 83, 84, 87, 100, 112, 114, 117, 119, 125, 132, 133, 134, 136, 138, 148, 149, 150, 163, 169, 170, 175, 178, 179, 183, 192, 193, 204, 206, 214, 218, 219, 223, 228, 241, 253, 253, 266, 275, 281, 287, 289], "ζ = 1/4*": [34, 36, 43, 61, 67, 68, 79, 87, 90, 95, 99, 106, 109, 112, 112, 114, 128, 129, 131, 133, 140, 148, 151, 160, 160, 167, 174, 177, 180, 183, 187, 189, 193, 199, 208, 210, 218, 218, 221, 225, 253, 260, 260, 269, 274, 278, 287, 288], "ζ = 1/2": [40, 40, 71, 71, 80, 80, 82, 82, 91, 91, 94, 94, 103, 103, 112, 112, 125, 125, 133, 133, 145, 145, 156, 156, 164, 164, 176, 176, 187, 187, 189, 189, 191, 191, 209, 209, 218, 218, 221, 221, 266, 266, 268, 268, 275, 275, 287, 287]}, "(0, ζ, 0)": {"ζ = 0": [0, 0, 0, 24, 71, 74, 81, 83, 84, 87, 100, 112, 114, 117, 119, 125, 132, 133, 134, 136, 138, 148, 149, 150, 163, 169, 170, 175, 178, 179, 183, 192, 193, 204, 206, 214, 218, 219, 223, 228, 241, 253, 253, 266, 275, 281, 287, 289], "ζ = 1/4*": [18, 22, 33, 36, 58, 62, 78, 79, 94, 94, 100, 111, 113, 113, 118, 122, 130, 133, 134, 137, 140, 142, 147, 158, 162, 170, 172, 173, 175, 178, 189, 192, 193, 202, 208, 214, 218, 219, 223, 227, 242, 249, 257, 264, 276, 280, 287, 288], "ζ = 1/2": [36, 36, 43, 43, 56, 56, 66, 66, 99, 99, 105, 105, 116, 116, 119, 119, 125, 125, 136, 136, 142, 142, 152, 152, 169, 169, 173, 173, 175, 175, 192, 192, 197, 197, 212, 212, 219, 219, 225, 225, 244, 244, 261, 261, 278, 278, 287, 287]}, "(0, 0, ζ)": {"ζ = 0": [0, 0, 0, 24, 71, 74, 81, 83, 84, 87, 100, 112, 114, 117, 119, 125, 132, 133, 134, 136, 138, 148, 149, 150, 163, 169, 170, 175, 178, 179, 183, 192, 193, 204, 206, 214, 218, 219, 223, 228, 241, 253, 253, 266, 275, 281, 287, 289], "ζ = 5/24*": [-33, 46, 48, 54, 68, 72, 79, 87, 91, 102, 106, 107, 112, 119, 121, 123, 132, 132, 134, 137, 142, 148, 150, 155, 157, 158, 160, 167, 168, 183, 184, 187, 198, 204, 207, 211, 221, 224, 229, 233, 247, 249, 256, 262, 277, 278, 289, 289], "ζ = 1/4": [-32, 52, 52, 55, 67, 69, 80, 89, 102, 105, 106, 107, 112, 120, 124, 124, 129, 130, 133, 138, 141, 144, 147, 155, 156, 158, 160, 164, 168, 176, 184, 190, 199, 206, 208, 212, 222, 224, 231, 233, 248, 248, 257, 260, 276, 279, 289, 290], "ζ = 1/2": [32, 56, 63, 65, 66, 69, 83, 99, 99, 106, 112, 112, 113, 119, 120, 123, 130, 130, 130, 132, 142, 145, 146, 146, 150, 155, 160, 162, 168, 187, 191, 196, 200, 200, 207, 215, 224, 232, 233, 236, 245, 249, 250, 261, 274, 283, 290, 292]}}, "density_of_states": {"bin_width_cm-1": 20, "percent_of_modes": [0, 2, 4, 7, 7, 11, 12, 10, 7, 9, 7, 8, 6, 6, 4], "percent_imaginary": 0.1}, "mean_frequency_cm-1": null, "zero_point_energy_meV_per_atom": null, "vibrational_entropy_J_per_K_mol_atoms": null, "isochoric_heat_capacity_J_per_K_mol_atoms": null}, "ground_state": {"method": "r²SCAN", "program": "our DFT code", "energy_above_hull_meV_per_atom": 25, "magnetic_order": "none"}, "notes_on_the_results": {"notes": ["There are imaginary modes at 1 of the 12 wavevectors that were calculated. The lowest calculated mode is 32i cm⁻¹ at q = (0, 0, 1/4). It has 63% of its kinetic energy on Rh and 37% on Ge. So the crystal, as calculated, would distort at 0 K, unless zero-point motion prevents it. Heat can make such a structure stable, which harmonic phonons can't show.", "The sums over the modes don't count as values, since they need every mode to be real. With every imaginary mode, which is 0.1% of all, taken as a real one of the same size, the sums over the zone give a mean frequency of 162 cm⁻¹, a zero-point energy of 30.1 meV per atom, and at 298 K an entropy of 34.7 and a heat capacity of 23.5 J/(K·mol of atoms)."]}, "run_times": {"this_property": ["Our DFT code, r²SCAN single point, 65 runs: from 47 s (16 atoms, 384 k-points) to 31 min (32 atoms, 192 k-points) on 4 vCPUs, summing to 8.4 h.", "Our DFT code, r²SCAN single point, 17 runs: from 4 s (16 atoms, 384 k-points) to 13 s (64 atoms, 192 k-points) on one H100 GPU, summing to 2.6 min.", "Our DFT code, r²SCAN single point, 24 runs: from 27 s (16 atoms, 384 k-points) to 10 min (64 atoms, 96 k-points) on 16 vCPUs, summing to 1.8 h.", "phonopy, phonon spectrum and thermal properties from given force constants (16 atoms): 3 s on 4 vCPUs (Intel Xeon).", "phonopy, phonon density of states from given force constants (16 atoms): 1 s on 4 vCPUs (Intel Xeon).", "phonopy, phonon dispersion from given force constants (16 atoms): 2 s on 4 vCPUs (Intel Xeon).", "Together these used 62 vCPU-hours and 2.6 min of an H100."]}}